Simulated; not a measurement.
{"formula": "Ag6ZnGa", "space_group": "P-1", "property": "Bader charges", "method": {"name": "r²SCAN, with Bader's analysis of the density", "program": "our DFT code", "known_error": "In our tests on over 100 crystals, our DFT code's and VASP's mean charges of an element differed by 0.01 e in the median, and by about 0.3 e at most, in perchlorates, where our DFT code's match a calculation with all the electrons."}, "notes": ["A Bader charge is not an oxidation state: in a salt it's usually smaller, and in an alloy it also counts how the atoms share the space.", "Our own script averages the atoms' charges, and gives any maximum of the density on a bond between two like atoms of a non-metal or metalloid to those atoms.", "Electrons between the atoms, as in an electride, count as an atom's unless the density has a maximum there.", "The remaining notes are on the crystal's structure and ground state.", "The crystal's structure is within 0.1 Å of space group R-3."], "structure": {"cell": {"a": 5.193, "b": 5.234, "c": 5.209, "alpha": 92.95, "beta": 92.95, "gamma": 92.85}, "sites": [["Ag", "2i", 0.0624, 0.7509, 0.4367], ["Ag", "2i", 0.249, 0.5656, 0.9359], ["Ag", "2i", 0.4366, 0.0643, 0.7509], ["Zn", "1a", 0, 0, 0], ["Ga", "1h", 0.5, 0.5, 0.5]], "relaxed_in": "r²SCAN", "starting_structure": "a calculated one from the Alexandria database"}, "values": {"mean_charges_e": {"Ag": -0.11, "Zn": 0.33, "Ga": 0.31}, "mean_basin_volumes_Å3": {"Ag": 18.3, "Zn": 14.9, "Ga": 16.4}}, "ground_state": {"method": "r²SCAN", "program": "our DFT code", "energy_above_hull_meV_per_atom": 83, "magnetic_order": "none"}, "run_times": {"this_property": ["Our DFT code, r²SCAN single point with Bader charges (8 atoms, 640 k-points): 42 s on 16 vCPUs (Intel Xeon)."]}}